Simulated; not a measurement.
{"formula": "BiPdF6", "space_group": "Fm-3m", "property": "plasma frequency and Fermi velocity", "method": {"name": "r²SCAN", "program": "The DFT code and BoltzTraP2 26.3.1", "known_error": "In our tests on 28 metals, its plasma frequencies missed the measured ones by 13% in the median and were mostly too high, most of all in the magnets Fe and FeSn, at 1.7 and 2.6 times the measured."}, "notes": ["BoltzTraP2 interpolated the bands from 126 irreducible k-points. The sums over the Fermi surface are at 300 K, without spin–orbit coupling, averaged over magnetic domains. The plasma frequency is Drude's, unscreened. All electrons are taken to have one mean free path λ, which isn't calculated. Correlations that make electrons heavier are left out.", "These are the figures of the magnetic order that is given, and can change much with that order.", "The remaining notes are on the crystal's structure and ground state.", "Without a U, r²SCAN can turn an insulating oxide or halide with moments into a metal.", "r²SCAN can give a metal moments that are too large, or that the real one lacks, and can choose the wrong order."], "caution": "The crystal's structure or ground state is in some doubt; see the notes after the results.", "values": {"plasma_frequency_eV": 1.92, "rms_fermi_velocity_1e5_m_per_s": 3.54, "resistivity_times_mean_free_path_1e-16_ohm_m2": 52.4, "spin_polarisation_of_current_percent": 100}, "structure": {"cell": {"a": 8.494}, "sites": [["Bi", "4a", 0, 0, 0], ["Pd", "4b", 0.5, 0.5, 0.5], ["F", "24e", 0.2604, 0, 0]], "relaxed_in": "r²SCAN", "starting_structure": "a calculated one from the Alexandria database"}, "ground_state": {"method": "r²SCAN", "program": "dft", "energy_above_hull_meV_per_atom": 95, "magnetic_order": "ferromagnetic"}, "notes_on_the_results": {"notes": ["The mean plasma frequency is 1.92 eV for the majority spin and 0.00 eV for the minority spin, which add in squares. In these sums the two spins have 0.22 and 0.00 states per eV and atom. With one relaxation time, the current's spin polarisation is 100%, in favour of the majority spin.", "The remaining notes are on the crystal's structure and ground state.", "A distortion to a lower symmetry strains the crystal by up to 0.4% and shifts atoms by up to 0.02 Å, which is averaged out in the structure that is given."]}, "run_times": {"this_property": ["r²SCAN single point with band energies, 3 runs (8 atoms, 600 k-points, spin-polarised): from 8 s (bands at 59 k-points) to 21 s (bands at 320 k-points) on 16 vCPUs (AMD EPYC), summing to 40 s.", "BoltzTraP2, band interpolation and Boltzmann transport, 2 runs (8 atoms, 2 bands): 4 s (59 irreducible k-points) and 4 s (126 irreducible k-points) on 4 vCPUs (AMD EPYC).", "Together these used 11 vCPU-minutes."]}}